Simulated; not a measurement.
{"formula": "SrHfO3", "space_group": "Pm-3m", "property": "relaxed structure and formation energy", "method": {"name": "r²SCAN", "program": "dft", "known_error": "On oxides and halides in our tests, it missed measured formation enthalpies by 0.07 eV per atom and volumes by 1% on average. Its competing phases and elements may have used any of our builds. Put on one zero, their energies agreed within 0.13 meV per atom in nine of ten, but about one magnetic run in fifty ended in another state."}, "notes": ["A learned potential took the relaxation's first steps, and DFT finished it. No distortion of lower symmetry was looked for, except any that an order of spins or orbitals brings, so the crystal may be unstable against one.", "The values with spin–orbit coupling rest on a further run, with no atom moved. All the others leave it out.", "The hull is built from a list of measured and predicted phases of these elements, in the same method. Most of those were relaxed by a learned potential and then loosely by DFT, which in a few left the potential's cell as it was.", "In our tests the cohesive energies of 22 transition metals missed by 0.4 eV per atom on average, and a compound carries its elements' errors in proportion.", "The formation energy is relative to fcc Sr (ferromagnetic in r²SCAN, unlike the real metal; the moments lower that metal by about 8 meV per Sr atom), hcp Hf and O₂ molecules.", "The gap in r²SCAN is typically 20 to 30% too narrow, by our tests."], "values": {"formation_energy_eV_per_atom": -3.613, "energy_above_hull_meV_per_atom": 39, "cohesive_energy_eV_per_atom": 6.95, "band_gap_eV": 4.37, "gap_is_direct": false, "least_direct_gap_eV": 4.59, "density_g_per_cm3": 7.47, "volume_Å3_per_atom": 13.97, "magnetic_order": "none", "formation_energy_with_spin_orbit_eV_per_atom": -3.612, "band_gap_with_spin_orbit_eV": 4.28, "least_direct_gap_with_spin_orbit_eV": 4.41, "dimensions_of_bonding": 3, "is_polar": false, "nearest_neighbours_Å": {"Hf–O": 2.06, "Sr–O": 2.91}, "neighbours": {"Sr": "12 O at 2.91 Å [SrO₁₂ cuboctahedron]", "Hf": "6 O at 2.06 Å [HfO₆ octahedron]", "O": "2 Hf at 2.06 Å (180° apart) and 4 Sr at 2.91 Å"}, "shortest_distances_of_other_pairs_Å": {"Sr–Hf": 3.57}, "lowest_mixture_of_other_formulas": [{"formula": "Sr4Hf3O10", "space_group": "Cmce", "share_of_atoms": 0.773, "formation_energy_eV_per_atom": -3.562, "structure_is_from": "the Materials Project"}, {"formula": "Sr2Hf7O16", "space_group": "R-3", "share_of_atoms": 0.227, "formation_energy_eV_per_atom": -3.738, "structure_is_from": "the Materials Project"}], "energy_above_that_mixture_meV_per_atom": -11}, "measured": ["Measured: band gap 6.1 eV (cubic perovskite).", "Measured on SrHfO3 (Pnma): band gap 6.1 eV (film, spectroscopic ellipsometry).", "Measured on SrHfO3 (orthorhombic perovskite, Pnma): density 7.6 g/cm³.", "Measured on SrHfO3 (perovskite): density 7.74 g/cm³ (from unit-cell volume).", "Measured on SrHfO3 (monoclinic): formation enthalpy -1783.6 kJ/mol, or -3.6972 eV/atom (298 K).", "Measured on SrHfO3 (Pnma): formation enthalpy -1784 kJ/mol (298 K, Kubaschewski's thermochemical tables).", "Measured on SrHfO3 (Pnma): formation enthalpy -426.26 kcal/mol (298 K)."], "structure": {"cell": {"a": 4.118}, "sites": [["Sr", "1a", 0, 0, 0], ["Hf", "1b", 0.5, 0.5, 0.5], ["O", "3c", 0, 0.5, 0.5]], "relaxed_in": "r²SCAN", "before_relaxation": {"source": "a calculated one from the Materials Project", "space_group": "Pm-3m", "cell": {"a": 4.141}, "sites": [["Sr", "1a", 0, 0, 0], ["Hf", "1b", 0.5, 0.5, 0.5], ["O", "3c", 0, 0.5, 0.5]]}}, "notes_on_the_results": {"notes": ["Through its 12 O, Sr shares faces with 6 Sr and 8 Hf, and corners with 12 Sr. Through its 6 O, Hf shares faces with 8 Sr, and corners with 6 Hf (Hf–O–Hf 180°).", "The crystal lies 39 meV per atom above another structure of this formula, one from the Materials Project in space group Pnma. That structure has a formation energy of −3.652 eV per atom and 13.6 Å³ per atom, and is listed with 20 atoms in its primitive cell. On its own mesh of k-points, that structure's gap is 4.8 eV in r²SCAN. The Materials Project or the COD lists a sample in that space group.", "No moments survive from a start with parallel spins.", "The band gap is indirect, from R to Γ. The least direct gap lies at Γ."]}, "run_times": {"relaxation_and_ground_state": ["r²SCAN single point, 3 runs (5 atoms): from 5 s (5×5×5 k-mesh) to 6 s (9×9×9 k-mesh) on 4 vCPUs (AMD EPYC), summing to 17 s.", "r²SCAN relaxation (5 atoms, 128 k-points, 4 steps): 7 s on 4 vCPUs (AMD EPYC).", "r²SCAN single point with band energies, 2 runs (5 atoms, 128 k-points): 6 s (bands at 49 k-points) and 6 s (bands at 4 k-points) on 4 vCPUs (AMD EPYC).", "r²SCAN+SOC single point with band energies (5 atoms, 5×5×5 k-mesh, bands at 10 k-points): 7 s on 4 vCPUs (AMD EPYC).", "Together these used 2.9 vCPU-minutes."]}}